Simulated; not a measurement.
{"formula": "LaCu6", "space_group": "Pnma", "property": "electric field gradients and quadrupole couplings", "method": {"name": "r²SCAN", "program": "dft", "known_error": "In our tests on 74 crystals, 83 quadrupole couplings of various elements lay typically 10% from the measured ones, and within 25% four times in five, though small ones can be far off."}, "notes": ["The gradients are for atoms at rest. Vzz is the tensor's principal value of largest size. A coupling is the size of eQVzz/h, for the isotope's tabulated quadrupole moment Q (Stone, IAEA, INDC(NDS)-0833, 2021). A site's number counts its element's sites in the structure's order.", "The remaining notes are on the crystal's structure and ground state.", "A measured crystal that otherwise matches it is reported with a distortion to a lower symmetry, which the calculated one lacks."], "caution": "Some of these results are doubtful; see the notes after them.", "structure": {"cell": {"a": 8.071, "b": 5.095, "c": 10.137}, "sites": [["La", "4c", 0.2382, 0.25, 0.0635], ["Cu", "4c", 0.0992, 0.25, 0.5155], ["Cu", "4c", 0.1801, 0.25, 0.7547], ["Cu", "4c", 0.3503, 0.25, 0.3591], ["Cu", "4c", 0.4347, 0.25, 0.6012], ["Cu", "8d", 0.0653, 0.0038, 0.3099]], "relaxed_in": "r²SCAN", "starting_structure": "a calculated one from the Materials Project"}, "values": {"sites": {"La": {"Vzz_1e21_V_per_m2": 1.4, "asymmetry": 0.01, "isotope": "139La", "quadrupole_coupling_size_MHz": 6.96, "highest_NQR_line_MHz": 1.49}, "Cu1": {"Vzz_1e21_V_per_m2": -4.6, "asymmetry": 0.53, "Vzz_axis": "at 37° to its shortest bond (to Cu)", "isotope": "63Cu", "quadrupole_coupling_size_MHz": 24.5, "highest_NQR_line_MHz": 12.8}, "Cu2": {"Vzz_1e21_V_per_m2": -2.57, "asymmetry": 0.23, "Vzz_axis": "at 33° to its shortest bond (to Cu)", "isotope": "63Cu", "quadrupole_coupling_size_MHz": 13.7, "highest_NQR_line_MHz": 6.9}, "Cu3": {"Vzz_1e21_V_per_m2": -0.98, "asymmetry": 0.82, "Vzz_axis": "towards a neighbouring Cu", "isotope": "63Cu", "quadrupole_coupling_size_MHz": 5.2, "highest_NQR_line_MHz": 2.87}, "Cu4": {"Vzz_1e21_V_per_m2": -4.1, "asymmetry": 0.61, "Vzz_axis": "towards a neighbouring Cu", "isotope": "63Cu", "quadrupole_coupling_size_MHz": 21.8, "highest_NQR_line_MHz": 11.5}, "Cu5": {"Vzz_1e21_V_per_m2": -2.39, "asymmetry": 0.47, "Vzz_axis": "at 40° to its shortest bond (to Cu)", "isotope": "63Cu", "quadrupole_coupling_size_MHz": 12.7, "highest_NQR_line_MHz": 6.59}}}, "ground_state": {"method": "r²SCAN", "program": "dft", "energy_above_hull_meV_per_atom": 12, "magnetic_order": "none"}, "notes_on_the_results": {"notes": ["At Cu3, a coarser mesh of k-points changes the gradient by 9%.", "By Löwdin's projections, Cu1's d orbitals hold 9.75 electrons, and dxy + dx²−y² − (dxz + dyz)/2 − dz² is −0.01, with z along the axis of Vzz; Cu2's d orbitals hold 9.78 electrons, and dxy + dx²−y² − (dxz + dyz)/2 − dz² is 0.00, with z along the axis of Vzz; Cu4's d orbitals hold 9.75 electrons, and dxy + dx²−y² − (dxz + dyz)/2 − dz² is 0.00, with z along the axis of Vzz. These counts move charge from anions to cations, so they compare only between sites with like neighbours, and to about 0.03 electron. A positive imbalance makes Vzz more positive, but uneven p orbitals, which aren't counted, often outweigh it.", "At La, a coarser mesh of k-points may change the gradient by up to a quarter, or by 0.04 × 10²¹ V/m² where it is small.", "Where the asymmetry is near 1, Vzz's sign and axis say little."]}, "run_times": {"this_property": ["r²SCAN single point with electric field gradients, 2 runs (28 atoms): 41 s (120 k-points) and 58 s (240 k-points) on 16 vCPUs (AMD EPYC).", "r²SCAN single point (28 atoms, 224 k-points): 84 s on 16 vCPUs (AMD EPYC).", "Together these used 49 vCPU-minutes."]}}